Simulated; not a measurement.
{"series": "added S (1/2 for each (1×1) cell), on bare (100) faces of the class: group IV", "what_changes": "the material, and with it the slab's cell and thickness", "about": "These values are gathered from the members' own records, and the series may have further members that aren't given here. A pair of members is compared in the methods that have both. The methods disagree on it if two put it in opposite orders, each by more than any stated margin, and it's otherwise too close to tell if one is within that margin. Signs are counted likewise. A percentage is null where the mean size is within the margin. Agreement between methods doesn't show that they're right.", "quantities": [{"quantity": "the mean energy of 1/2 S₂(g) → S(surface), in eV", "methods_and_checks": ["r²SCAN+rVV10, on the lowest structures that a search on learned potentials and DFT's relaxations found. A mean or a change counts from the starting surface. RPBE, rev-vdW-DF2 and HSE06 are single points on the r²SCAN+rVV10 structures and lattice, and of those only rev-vdW-DF2 has dispersion. The cell keeps the untreated lattice, so a modified layer can be strained. Energies have no zero-point, thermal or spin–orbit terms, and none is a barrier. Against measurements, r²SCAN+rVV10 overbound atoms on metals by a mean 12% of their bonds (28% for halogens), where RPBE erred by 5%, and its shifts of levels were off by 38%. Both missed our marks. No binding energy was checked on a semiconductor."], "members": [{"member": "bare Ge(100), with buckled dimers (p(2×2)), at 3.1 per nm²", "note": "Back bonds broken in the cell: 2. Added atoms that lie beneath a neighbour: 0.", "r²SCAN+rVV10": -1.78, "RPBE": -1.32, "rev-vdW-DF2": -1.65, "HSE06": -1.6}, {"member": "bare Si(100), with buckled dimers (p(2×2)), at 3.4 per nm²", "note": "Back bonds broken in the cell: 2. Added atoms that lie beneath a neighbour: 0.", "r²SCAN+rVV10": -2.47, "RPBE": -1.97, "rev-vdW-DF2": -2.34, "HSE06": -2.3}], "agreement": {"margin": 0.03, "all methods": {"on_each_member's_sign": {"agree": 2, "disagree": 0}, "on_each_pair's_order": {"agree": 1, "disagree": 0}}, "RPBE against r²SCAN+rVV10": {"on_each_member's_sign": {"agree": 2, "disagree": 0}, "on_each_pair's_order": {"agree": 1, "disagree": 0}, "mean_difference": 0.48, "mean_absolute_difference_as_percent_of_the_mean_size": 22.6, "mean_absolute_difference_in_changes_between_members_as_percent_of_their_mean_size": 5.8}, "rev-vdW-DF2 against r²SCAN+rVV10": {"on_each_member's_sign": {"agree": 2, "disagree": 0}, "on_each_pair's_order": {"agree": 1, "disagree": 0}, "mean_difference": 0.13, "mean_absolute_difference_as_percent_of_the_mean_size": 6.1, "mean_absolute_difference_in_changes_between_members_as_percent_of_their_mean_size": 0.0}, "HSE06 against r²SCAN+rVV10": {"on_each_member's_sign": {"agree": 2, "disagree": 0}, "on_each_pair's_order": {"agree": 1, "disagree": 0}, "mean_difference": 0.175, "mean_absolute_difference_as_percent_of_the_mean_size": 8.2, "mean_absolute_difference_in_changes_between_members_as_percent_of_their_mean_size": 1.4}}}, {"quantity": "the rise of the vacuum level over the slab's inside, in eV", "methods_and_checks": ["r²SCAN+rVV10, on the lowest structures that a search on learned potentials and DFT's relaxations found. A mean or a change counts from the starting surface. RPBE, rev-vdW-DF2 and HSE06 are single points on the r²SCAN+rVV10 structures and lattice, and of those only rev-vdW-DF2 has dispersion. The cell keeps the untreated lattice, so a modified layer can be strained. Energies have no zero-point, thermal or spin–orbit terms, and none is a barrier. Against measurements, r²SCAN+rVV10 overbound atoms on metals by a mean 12% of their bonds (28% for halogens), where RPBE erred by 5%, and its shifts of levels were off by 38%. Both missed our marks. No binding energy was checked on a semiconductor. A rebuilt layer's shift of levels depends on the structure that its search ended in, which all the methods share. In 76 such layers a second search moved it by a mean 22% (0.24 eV) in r²SCAN+rVV10, and by up to 2 eV, with a change of sign. It moved 78 plain overlayers' shifts by a mean 4%, and seven of those by 0.05 to 0.5 eV."], "members": [{"member": "bare Ge(100), with buckled dimers (p(2×2)), at 3.1 per nm²", "r²SCAN+rVV10": 0.89, "RPBE": 0.91, "rev-vdW-DF2": 0.92, "HSE06": 0.94}, {"member": "bare Si(100), with buckled dimers (p(2×2)), at 3.4 per nm²", "r²SCAN+rVV10": 0.53, "RPBE": 0.54, "rev-vdW-DF2": 0.57, "HSE06": 0.56}], "agreement": {"margin": 0.03, "all methods": {"on_each_member's_sign": {"agree": 2, "disagree": 0}, "on_each_pair's_order": {"agree": 1, "disagree": 0}}, "RPBE against r²SCAN+rVV10": {"on_each_member's_sign": {"agree": 2, "disagree": 0}, "on_each_pair's_order": {"agree": 1, "disagree": 0}, "mean_difference": 0.015, "mean_absolute_difference_as_percent_of_the_mean_size": 2.1, "mean_absolute_difference_in_changes_between_members_as_percent_of_their_mean_size": 2.8}, "rev-vdW-DF2 against r²SCAN+rVV10": {"on_each_member's_sign": {"agree": 2, "disagree": 0}, "on_each_pair's_order": {"agree": 1, "disagree": 0}, "mean_difference": 0.035, "mean_absolute_difference_as_percent_of_the_mean_size": 4.9, "mean_absolute_difference_in_changes_between_members_as_percent_of_their_mean_size": 2.8}, "HSE06 against r²SCAN+rVV10": {"on_each_member's_sign": {"agree": 2, "disagree": 0}, "on_each_pair's_order": {"agree": 1, "disagree": 0}, "mean_difference": 0.04, "mean_absolute_difference_as_percent_of_the_mean_size": 5.6, "mean_absolute_difference_in_changes_between_members_as_percent_of_their_mean_size": 5.6}}}]}